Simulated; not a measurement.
{"film": "organosilicate glass (SiCOH) with CH₂ as a quarter of its bridges", "guest": "Tl", "charge": "+1", "method": "Plane-wave PAW DFT in our DFT code, at Γ, in fixed periodic cells with one added atom of the guest. Many starts were proposed by a learned potential, and r²SCAN found every structure here, with a cutoff of 330 eV, coarse grids and a held total spin. Energies are single points at those structures, with a free spin and the program's search for lower electronic states, in r²SCAN, r²SCAN+rVV10 and PBEsol at 570 eV, and in HSE06 and DD-PBE0 at 510 eV. (The cutoffs are smooth, and the program's warnings quote their upper ends, 10% higher.) Another method may prefer another site, spin or path than r²SCAN's. DD-PBE0 is PBE0 with 1/ε∞ of exact exchange, here 0.44. A full shell with a wide gap was tested for a magnetic state only in r²SCAN. There is no spin–orbit coupling, and no thermal or zero-point term. A cell's highest filled and lowest empty Kohn–Sham levels are given where they lie at the guest, shifted for its images, which can put them outside the gap.", "cells": "The film is modelled by 5 periodic cells, with no surface, which were chosen from 12 for a low energy and a wide gap. Each was built from chosen groups, with no dangling bond, by Wooten, Winer and Weaire's bond switching on our own rough springs, at a chosen 1.75 g/cm³, so its chemistry is assumed, and a deposited film has more defects. The learned potential PET-MAD-S 1.6 then relaxed each, with or without a brief anneal, and kept whichever of 50 or more local disturbances lowered it, and r²SCAN+rVV10 relaxed it to zero stress. This record uses 3 of them.", "check_against_measurements": "This film and charge haven't been checked. In the method's main check, which it missed, singly charged ions' barriers in SiO₂ and As₂Se₃ were about a quarter too low. Six looser comparisons were from 56% too low to 31% too high, and four disputed or doubtful measurements were missed by factors of 2 to 9.", "known_errors": "Cells' barriers scatter by a median 21% of their mean. A missed chain leaves a barrier too high, and a missed site too low. Searched twice as hard from another seed, 11 barriers under 2.8 eV moved by a mean of 7% (37% at worst). Higher ones are usually too high: 11 moved by a mean of 12% (39% at worst), mostly downwards. The RPA, at r²SCAN's structures, differed from 113 full shells' barriers by a mean of 4%, and VASP's r²SCAN from 14 barriers by 1%. In cells four times as large, 9 barriers at charge +1 moved by a mean of 1.4%, and 3 other saddles weren't found again. Real films have rarer and deeper traps, and other defects, than a few small cells do.", "film_alone": {"atoms_in_a_cell": {"Si": 32, "C": 16, "O": 48, "H": 32}, "density_g_per_cm3": 1.85, "r²SCAN_permittivity_at_Γ_as_a_median_of_three_cells": {"static": 3.51, "optical": 2.25}, "gap_at_Γ_eV": {"r²SCAN": 5.6, "r²SCAN+rVV10": 5.43, "PBEsol": 5.04, "HSE06": 6.34, "DD-PBE0": 8.67}}, "definitions": "A cell's barrier is the highest top on the lowest chain of hops found that takes the guest from its lowest site to a site at least 10 Å away, and counts from the lowest site. The search, in r²SCAN, pulled the guest from the low sites in many directions, ran elastic bands between some of them, converged the saddles that mattered, and relaxed to both sides of each. The other methods were run only at the first site and r²SCAN's one or two highest tops, so they can miss their own highest. It's that atom's own barrier, with no field and no other defect. The charge is the whole cell's, and the barrier has no correction for its images. The film's strain energy is that of its atoms as they stand, with the guest taken away, over the untouched film. Its lasting change compares the last site with the first, each emptied and relaxed. Two of the film's atoms count as bonded up to 0.33 Å over their covalent radii's sum, unless both are Si, Ge, B or P and they share two or more N, O or C neighbours. A bond is listed as broken or made only if their distance also changes by over 0.5 Å, and a metal's contacts with metals, Si or Ge aren't listed.", "this_charge's_mean_energy_over_the_stablest_at_mid-gap_eV": {"r²SCAN": 0.0, "HSE06": 0.0}, "mean_barrier_eV": {"r²SCAN": 0.98, "r²SCAN+rVV10": 0.98, "PBEsol": 0.91, "HSE06": 1.01, "DD-PBE0": 1.01}, "methods_spread_percent_of_r²SCAN's": 10, "methods_agree_on_the_cells'_order": true, "rates": {"about": "log₁₀ of the rate a second of such a move, from each method's mean barrier, with an assumed prefactor of 10¹³ a second, no field, and the film and the charge unchanged. An error of 0.2 eV is 1.5 powers of ten at 400 °C.", "100 °C": {"r²SCAN": -0.2, "r²SCAN+rVV10": -0.2, "PBEsol": 0.7, "HSE06": -0.6, "DD-PBE0": -0.6, "r²SCAN's_slowest_and_fastest_cells": [-2.4, 2.5]}, "400 °C": {"r²SCAN": 5.7, "r²SCAN+rVV10": 5.7, "PBEsol": 6.2, "HSE06": 5.4, "DD-PBE0": 5.4, "r²SCAN's_slowest_and_fastest_cells": [4.5, 7.2]}}, "by_cell": {"cell 1": {"search": "223 pulls and 6 bands met 18 sites and 10 converged saddles, in 6,381 force calls, of which the last 3,655 gained little or nothing.", "barrier_eV": {"r²SCAN": 1.04, "r²SCAN+rVV10": 1.03, "PBEsol": 0.95, "HSE06": 1.08, "DD-PBE0": 1.08}, "r²SCAN": {"lowest_site": {"film's_bonds_changed": "none", "neighbours_Å": "O 2.70", "guest's_Bader_charge_e": 0.88, "cell's_moment_μB": 0, "lowest_empty_level": {"over_the_film's_valence_edge_eV": 3.42, "share_on_the_guest": 0.62}, "film's_strain_energy_eV": 0.24, "atoms_within_3.6_Å_of_the_guest_xyz": "O 1.43 -1.79 1.43; O -1.12 2.55 0.88; O -0.65 0.85 2.76; O 2.77 -0.96 -0.65; H -1.24 -2.85 1.20; Si -0.52 2.46 2.42; Si 2.87 -1.88 0.70"}, "highest_top": {"distance_from_the_lowest_site_Å": 5.1, "film's_bonds_changed_since_then": "none", "neighbours_Å": "H 2.34, O 2.63", "guest's_Bader_charge_e": 0.83, "cell's_moment_μB": 0, "lowest_empty_level": {"over_the_film's_valence_edge_eV": 2.87, "share_on_the_guest": 0.57}, "film's_strain_energy_eV": 0.47, "atoms_within_3.6_Å_of_the_guest_xyz": "H -1.15 -1.50 -1.38; H 1.46 1.60 1.33; O -0.42 -0.39 2.56; O -2.42 -1.01 1.06; H 1.31 2.50 -0.79; H -0.77 -0.47 -2.80; C -1.34 -1.33 -2.44; H 3.08 0.03 -0.78; C 1.32 1.92 2.36; H -0.01 2.71 -1.95; Si -2.03 -0.83 2.67; Si 0.52 0.64 3.45"}, "hops": [{"top_eV": 1.04, "neighbours_at_the_top_Å": "H 2.34, O 2.63", "next_site_eV": 0.5, "neighbours_there_Å": "O 2.69", "guest_moves_Å": 9.6, "film's_largest_move_Å": 0.5, "lesser_sites_passed": 2}, {"top_eV": 0.96, "neighbours_at_the_top_Å": "H 2.28, O 2.50", "next_site_eV": 0.68, "neighbours_there_Å": "O 2.56", "guest_moves_Å": 3.3, "film's_largest_move_Å": 0.6}], "film's_bonds_changed_at_the_end": "none", "lasting_change_in_the_film_eV": 0.0}}, "cell 2": {"search": "145 pulls and 4 bands met 17 sites and 5 converged saddles, in 5,204 force calls, of which the last 3,766 gained little or nothing.", "barrier_eV": {"r²SCAN": 1.14, "r²SCAN+rVV10": 1.13, "PBEsol": 1.08, "HSE06": 1.16, "DD-PBE0": 1.16}, "r²SCAN": {"lowest_site": {"film's_bonds_changed": "none", "neighbours_Å": "O 2.71", "guest's_Bader_charge_e": 0.86, "cell's_moment_μB": 0, "lowest_empty_level": {"over_the_film's_valence_edge_eV": 3.94, "share_on_the_guest": 0.55}, "film's_strain_energy_eV": 0.28, "atoms_within_3.6_Å_of_the_guest_xyz": "H 1.52 -2.05 -0.70; O -1.30 2.24 0.78; O -2.36 1.34 -1.33; O 0.45 -0.53 -2.99; O 1.59 1.63 -2.07; H 0.02 -2.97 -0.89; C 1.02 -2.79 -1.32; O 1.08 2.72 1.51; O 3.27 0.06 -0.75; O 2.87 0.91 1.68; Si -2.59 2.44 -0.18; O 2.93 -1.65 1.19"}, "highest_top": {"distance_from_the_lowest_site_Å": 6.7, "film's_bonds_changed_since_then": "none", "neighbours_Å": "none (the nearest is H at 2.60)", "guest's_Bader_charge_e": 0.84, "cell's_moment_μB": 0, "lowest_empty_level": {"over_the_film's_valence_edge_eV": 3.1, "share_on_the_guest": 0.52}, "film's_strain_energy_eV": 0.48, "atoms_within_3.6_Å_of_the_guest_xyz": "H -2.10 -0.89 -1.23; H 1.50 -0.51 2.06; H -0.08 -2.60 0.26; O -1.90 1.99 -0.35; H 2.67 0.79 -0.52; O -1.02 1.38 -2.74; O 0.33 3.00 -1.17; Si -1.14 2.60 -1.67; C 1.88 0.29 2.71; H -0.40 -2.97 -1.45; C -3.11 -0.49 -1.12; H 0.27 2.84 1.77; Si -3.22 1.03 -0.10; C -0.34 -3.40 -0.44; O -2.27 -1.69 2.09; O -3.17 0.67 1.48; Si 2.55 1.79 1.78"}, "hops": [{"top_eV": 1.14, "neighbours_at_the_top_Å": "none (the nearest is H at 2.60)", "next_site_eV": 0.39, "neighbours_there_Å": "none (the nearest is H at 2.69)", "guest_moves_Å": 9.6, "film's_largest_move_Å": 0.3, "lesser_sites_passed": 4}, {"top_eV": 0.69, "neighbours_at_the_top_Å": "none (the nearest is H at 2.42)", "next_site_eV": 0.05, "neighbours_there_Å": "none (the nearest is H at 2.77)", "guest_moves_Å": 6.4, "film's_largest_move_Å": 0.3}], "film's_bonds_changed_at_the_end": "none", "lasting_change_in_the_film_eV": 0.0}}, "cell 3": {"search": "189 pulls and 3 bands met 16 sites and 5 converged saddles, in 4,101 force calls, of which the last 3,635 gained little or nothing.", "barrier_eV": {"r²SCAN": 0.77, "r²SCAN+rVV10": 0.78, "PBEsol": 0.69, "HSE06": 0.79, "DD-PBE0": 0.79}, "r²SCAN": {"lowest_site": {"film's_bonds_changed": "none", "neighbours_Å": "O 2.66", "guest's_Bader_charge_e": 0.86, "cell's_moment_μB": 0, "lowest_empty_level": {"over_the_film's_valence_edge_eV": 3.39, "share_on_the_guest": 0.55}, "film's_strain_energy_eV": 0.28, "atoms_within_3.6_Å_of_the_guest_xyz": "O 2.15 -0.41 1.51; O 0.60 2.61 0.55; H -1.53 -1.89 -1.77; O -2.93 -0.40 0.68; O 1.82 -2.54 -0.05; H 2.30 -0.58 -2.22; O 2.84 1.76 -0.47; Si 1.80 3.00 -0.50; Si 2.77 -1.89 1.12"}, "highest_top": {"distance_from_the_lowest_site_Å": 3.8, "film's_bonds_changed_since_then": "none", "neighbours_Å": "O 2.61", "guest's_Bader_charge_e": 0.84, "cell's_moment_μB": 0, "lowest_empty_level": {"over_the_film's_valence_edge_eV": 3.09, "share_on_the_guest": 0.58}, "film's_strain_energy_eV": 0.5, "atoms_within_3.6_Å_of_the_guest_xyz": "H 2.09 -0.46 1.17; O -2.23 1.09 -0.83; O -2.21 -1.52 -0.95; O -0.31 2.80 -0.92; O 2.09 2.03 -0.77; H -0.58 -2.86 0.93; C 3.05 -0.26 0.69; Si -2.89 -0.18 -1.62; Si 3.14 0.77 -0.87; O 2.66 -0.20 -2.12; Si -1.92 2.71 -0.79; H -3.06 -1.36 1.16"}, "hops": [{"top_eV": 0.77, "neighbours_at_the_top_Å": "O 2.61", "next_site_eV": 0.4, "neighbours_there_Å": "none (the nearest is H at 2.73)", "guest_moves_Å": 5.2, "film's_largest_move_Å": 0.7}, {"top_eV": 0.7, "neighbours_at_the_top_Å": "none (the nearest is H at 2.43)", "next_site_eV": 0.45, "neighbours_there_Å": "O 2.65", "guest_moves_Å": 3.1, "film's_largest_move_Å": 0.5}, {"top_eV": 0.58, "neighbours_at_the_top_Å": "O 2.55", "next_site_eV": 0.33, "neighbours_there_Å": "none (the nearest is O at 2.75)", "guest_moves_Å": 2.4, "film's_largest_move_Å": 0.3}, {"top_eV": 0.65, "neighbours_at_the_top_Å": "none (the nearest is H at 2.49)", "next_site_eV": 0.0, "neighbours_there_Å": "O 2.66", "guest_moves_Å": 4.3, "film's_largest_move_Å": 0.8}], "film's_bonds_changed_at_the_end": "none", "lasting_change_in_the_film_eV": 0.0}}}, "run_times": ["further relaxations at one charge, in r²SCAN at the searches' cutoff, in our DFT code, 3 runs (129 atoms): 674 to 746 s each on 8 vCPUs (AMD EPYC).", "a stretch of the search for hops, in r²SCAN at the searches' cutoff, in our DFT code, 4 runs (129 atoms): 904 to 7,496 s each on 16 vCPUs (AMD EPYC, Intel Xeon).", "single points in r²SCAN, with the search for lower states, in our DFT code, 7 runs (128 to 129 atoms): 76 to 729 s each on 8 vCPUs (AMD EPYC, Intel Xeon).", "single points in r²SCAN, then r²SCAN+rVV10, then PBEsol, with the search for lower states, in our DFT code, 8 runs (129 atoms): 78 to 246 s each on 8 vCPUs (AMD EPYC, Intel Xeon).", "single points in HSE06, then DD-PBE0, with the search for lower states, in our DFT code, 8 runs (129 atoms): 15 to 23 s each on one H100.", "relaxations of the film with the guest taken out, in r²SCAN at the searches' cutoff, in our DFT code, 3 runs (128 atoms): 150 to 437 s each on 4 vCPUs (AMD EPYC, Intel Xeon)."]}